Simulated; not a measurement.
{"formula": "MgTe", "space_group": "P6_3mc", "property": "point defect", "of": {"defect": "O on Te's site"}, "method": {"name": "HSE06 supercell at one k-point, with the atoms held where r²SCAN+rVV10 left them after a search in PBEsol, and corrected for its size", "program": "VASP 6.6.1, with our DFT code for the band gap and the permittivities, and pydefect 0.10.1 for the correction", "known_error": "This sort of defect wasn't checked systematically, but donors' levels deeper than 0.1 eV were 0.3 eV from measured ones on average, and anion vacancies' 0.5 eV; it binds localised holes less deeply than our study in r²SCAN, by up to 2 eV in the widest gaps."}, "notes": ["Charges from +2 to −2 were calculated, in a supercell of 48 atoms whose images lie 11.8 Å apart. There, at one mean-value k-point, away from Γ, VASP relaxed 14 defect structures with PBEsol, and then, with r²SCAN+rVV10, the best at each charge that the defect held. A relaxation stops, often at its first step in the second functional, once it is predicted to gain under 4 meV more in the first or 8 meV in the second, and that gain is counted. One that runs out of steps may have up to 50 meV left. The size correction (after Kumagai and Oba) uses a static permittivity of 7.1 to 7.5 by axis.", "An electron that might trap itself beside it wasn't sought. Only the nearest neighbours are listed, so longer bonds may be left out.", "The remaining notes are on the crystal's structure and ground state.", "The gap in r²SCAN+rVV10 is typically 20 to 30% too narrow, by our tests.", "With spin–orbit coupling a gap in r²SCAN+rVV10 is usually too narrow, so it needn't be nearer the real one than the gap without."], "caution": "Some of these results are doubtful; see the notes after them.", "values": {"host_band_gap_eV": 3.38, "stable_charges": [0, -1], "transition_levels": [{"charges": "0/-1", "above_valence_band_eV": 2.96, "below_conduction_band_eV": 0.42}]}, "structure": {"cell": {"a": 4.559, "c": 7.426}, "sites": [["Mg", "2b", "1/3", "2/3", 0], ["Te", "2b", "1/3", "2/3", 0.3762]], "relaxed_in": "r²SCAN+rVV10", "starting_structure": "a measured one from the Crystallography Open Database"}, "ground_state": {"method": "r²SCAN+rVV10", "program": "our DFT code", "energy_above_hull_meV_per_atom": 0, "magnetic_order": "none"}, "notes_on_the_results": {"notes": ["VASP then ran HSE06 on four of the defect's structures and on the perfect cell, with the atoms held. Those are the states that were stable in r²SCAN or might become so, and the hybrid hasn't tested any other charge. The valence-band top is the perfect cell's highest level, moved by r²SCAN's step from its k-point to the true top, and the gap of 3.4 eV is HSE06's by our DFT code. These values leave out spin–orbit coupling, which narrows the ground state's gap by 0.26 eV.", "As the Fermi level rises through the gap, the defect's charge goes from 0 to −1. (0/−1) lies 2.96 eV above the valence-band top and 0.42 eV below the conduction-band bottom. No positive state was found to be stable in the gap (though the crossing (+1/0) lies only 0.13 eV inside the valence band).", "Counting from the valence-band top, the study from r²SCAN+rVV10's energies, in the same gap, has (+1/0) at 0.14 eV; (0/−1) at 2.99 eV. That study's energy at a charge of +1 isn't plain r²SCAN's, whose self-interaction tends to spread a carrier. The trapped hole's energy is taken from its orbital, as calculated in the same structure without that carrier.", "At a charge of 0, it has 4 Mg at 2.11 Å, where Te had 4 Mg at 2.79 Å. At a charge of −1, with one unpaired electron and 44% of the atoms' spin on four Mg, it has 4 Mg at 2.07 Å, where Te had 4 Mg at 2.79 Å, and 4 Mg atoms have moved 0.7 Å towards the defect's site.", "HSE06 often makes so wide a gap too narrow, by a few tenths of an eV or, in the widest, by over 2 eV, so levels may lie further from one edge or both than is given, and one just inside the true gap may be missed."]}, "run_times": {"this_property": ["Our DFT code, r²SCAN single point, 2 runs (4 atoms): 2 s (75 k-points) and 3 s (320 k-points) on 4 vCPUs (AMD EPYC).", "Our DFT code, r²SCAN single point with band energies, 3 runs (4 atoms): from 2 s (75 k-points, bands at 3 k-points) to 5 s (75 k-points, bands at 60 k-points) on 4 vCPUs (AMD EPYC), summing to 10 s.", "Our DFT code, HSE06 single point with band energies (4 atoms, 48 k-points, bands at 3 k-points): 14 s on 16 vCPUs (Intel Xeon).", "Our DFT code, r²SCAN DFPT Γ-point phonons, permittivity and Born charges with their ground state (4 atoms, 75 k-points, 600-point k-mesh for the field's response in a reduced basis): 68 s on 4 vCPUs (AMD EPYC).", "pydefect, finite-size charge corrections, 22 runs: 2 to 3 s each on 4 vCPUs, summing to 51 s.", "Its runs, timed or not, include those on the perfect crystal, and the semilocal search for the defect's structures."]}}